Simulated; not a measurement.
{"formula": "Rb2CaYbBi2", "space_group": "P-4m2", "property": "relaxed structure and formation energy", "method": {"name": "r²SCAN+rVV10", "program": "dft", "known_error": "On compounds with a large volume per atom in our tests, it missed measured formation enthalpies by 0.06 eV per atom and volumes by 1.7% on average. Its competing phases and elements may have used any of our builds. Put on one zero, their energies agreed within 0.13 meV per atom in nine of ten, but about one magnetic run in fifty ended in another state."}, "notes": ["A learned potential took the relaxation's first steps, and DFT finished it. No distortion of lower symmetry was looked for, except any that an order of spins or orbitals brings, so the crystal may be unstable against one.", "The hull is built from a list of measured and predicted phases of these elements, in the same method. Most of those were relaxed by a learned potential and then loosely by DFT, which in a few left the potential's cell as it was.", "Without spin–orbit coupling, which lowers free atoms of Tl, Pb, Bi and Po, the cohesive energy is too high.", "The formation energy is relative to bcc Rb, fcc Ca, fcc Yb and rhombohedral Bi.", "Our list of phases has no other structure of this formula, so none was compared.", "r²SCAN binds trivalent Yb too weakly, by about 0.6 eV for each Yb atom beyond its usual error, and divalent YbCl₂ by 0.4, in our tests against measurement.", "With spin–orbit coupling a gap in r²SCAN+rVV10 is usually too narrow, so it needn't be nearer the real one than the gap without."], "caution": "Some of these results are doubtful; see the notes after them.", "values": {"formation_energy_eV_per_atom": -0.841, "energy_above_hull_meV_per_atom": 1, "cohesive_energy_eV_per_atom": 2.71, "band_gap_eV": 0.12, "gap_is_direct": false, "least_direct_gap_eV": 0.14, "density_g_per_cm3": 5.32, "volume_Å3_per_atom": 41.7, "magnetic_order": "none", "formation_energy_with_spin_orbit_eV_per_atom": -0.812, "band_gap_with_spin_orbit_eV": 0.0, "states_at_fermi_level_with_spin_orbit_per_eV_per_atom": null, "dimensions_of_bonding": 3, "is_polar": false, "nearest_neighbours_Å": {"Ca–Bi": 3.2, "Yb–Bi": 3.2, "Rb–Bi": 3.75}, "neighbours": {"Rb": "5 Bi (1 at 3.75 and 4 at 4.06 Å), 2 Ca at 4.13 Å, 2 Yb at 4.13 Å and 4 Rb at 4.48 Å [1 more Bi at 4.87 Å]", "Ca": "4 Bi at 3.20 Å, 4 Yb at 3.81 Å and 4 Rb at 4.13 Å", "Yb": "4 Bi at 3.20 Å, 4 Ca at 3.81 Å and 4 Rb at 4.13 Å", "Bi": "2 Ca at 3.20 Å, 2 Yb at 3.20 Å and 5 Rb (1 at 3.75 and 4 at 4.06 Å) [1 more Rb at 4.87 Å]"}, "lowest_mixture_of_other_formulas": [{"formula": "RbCaBi", "space_group": "P4/nmm", "share_of_atoms": 0.5, "formation_energy_eV_per_atom": -0.883, "structure_is_by_analogy": true}, {"formula": "RbYbBi", "space_group": "P4/nmm", "share_of_atoms": 0.5, "formation_energy_eV_per_atom": -0.801, "structure_is_from": "OQMD"}], "energy_above_that_mixture_meV_per_atom": 1}, "structure": {"cell": {"a": 5.388, "c": 8.619}, "sites": [["Rb", "2g", 0, 0.5, 0.3636], ["Ca", "1a", 0, 0, 0], ["Yb", "1b", 0.5, 0.5, 0], ["Bi", "2g", 0, 0.5, 0.799]], "relaxed_in": "r²SCAN+rVV10", "before_relaxation": {"source": "a calculated one from the Open Quantum Materials Database", "space_group": "P-4m2", "cell": {"a": 5.369, "c": 8.759}, "sites": [["Rb", "2g", 0, 0.5, 0.3629], ["Ca", "1a", 0, 0, 0], ["Yb", "1b", 0.5, 0.5, 0], ["Bi", "2g", 0, 0.5, 0.796]]}}, "notes_on_the_results": {"notes": ["The values with spin–orbit coupling rest on a further run, with no atom moved. All the others leave it out. In our tests on four compounds of Pb, formation energies lay 0.12 eV per atom below measured enthalpies on average without the coupling, and 0.03 below with it. The states vary steeply with energy near the Fermi level, so their average can be far from the density at that level itself.", "With a gap as narrow as this crystal's, r²SCAN+rVV10 can put the wrong valley lowest, as it does in Ge.", "The relaxed crystal is itself among the listed phases, one from OQMD.", "No moments survive from a start with parallel spins.", "The band gap is indirect, from a point near k = (0.26, 0.26, 0.37) to Γ. The least direct gap lies at Γ. r²SCAN puts ytterbium's filled 4f states too high, so the real gap may be much wider than r²SCAN's. Here k is in the reciprocal axes of the conventional cell.", "With spin–orbit coupling any gap is at most 0.04 eV."]}, "run_times": {"relaxation_and_ground_state": ["The learned potential PET-MAD, first guess at the structure, which DFT may not use (6 atoms): 13 s on 4 vCPUs (AMD EPYC).", "r²SCAN+rVV10 single point, 4 runs (6 atoms): from 10 s (75 k-points, light settings) to 44 s (256 k-points) on 4 vCPUs (Intel Xeon), summing to 81 s.", "r²SCAN+rVV10 relaxation, 2 runs (6 atoms, 150 k-points): 28 s (3 steps) and 43 s (6 steps) on 4 vCPUs (Intel Xeon).", "r²SCAN+rVV10 single point (6 atoms, 75 k-points, spin-polarised, light settings): 49 s on 4 vCPUs (Intel Xeon).", "r²SCAN+rVV10 single point with band energies, 2 runs (6 atoms, 96 k-points): 17 s (bands at 14 k-points) and 31 s (bands at 79 k-points) on 4 vCPUs (Intel Xeon).", "r²SCAN+rVV10+SOC single point with band energies (6 atoms, 75 k-points, bands at 13 k-points): 20 s on 16 vCPUs (Intel Xeon).", "r²SCAN+rVV10+SOC single point with density of states (6 atoms, 72 k-points, 576-point k-mesh for the density of states): 87 s on 16 vCPUs (Intel Xeon).", "Together these used 46 vCPU-minutes."]}}